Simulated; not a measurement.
{"formula": "HfTa5Ru6", "space_group": "Cmmm", "property": "Bader charges", "method": {"name": "r²SCAN, with Bader's analysis of the density", "program": "our DFT code", "known_error": "In our tests on over 100 crystals, our DFT code's and VASP's mean charges of an element differed by 0.01 e in the median, and by about 0.3 e at most, in perchlorates, where our DFT code's match a calculation with all the electrons."}, "notes": ["Sites are numbered by element in the order of the structure's list, and are given only where an element's atoms differ by 0.05 e or more.", "A Bader charge is not an oxidation state: in a salt it's usually smaller, and in an alloy it also counts how the atoms share the space.", "Our own script averages the atoms' charges, and gives any maximum of the density on a bond between two like atoms of a non-metal or metalloid to those atoms.", "Electrons between the atoms, as in an electride, count as an atom's unless the density has a maximum there.", "The values leave out spin–orbit coupling."], "values": {"mean_charges_e": {"Hf": 1.59, "Ta": 1.18, "Ru": -1.25}, "charges_of_unlike_sites_e": {"Ta1": 1.25, "Ta2": 1.04, "Ta3": 1.29}, "mean_basin_volumes_Å3": {"Hf": 12.7, "Ta": 13.6, "Ru": 18.5}}, "structure": {"cell": {"a": 4.363, "b": 13.075, "c": 6.713}, "sites": [["Hf", "2a", 0, 0, 0], ["Ta", "2d", 0, 0, 0.5], ["Ta", "4i", 0, 0.3262, 0], ["Ta", "4j", 0, 0.3347, 0.5], ["Ru", "4l", 0, 0.5, 0.2552], ["Ru", "8n", 0, 0.168, 0.2681]], "relaxed_in": "r²SCAN", "starting_structure": "a calculated one from the Alexandria database"}, "ground_state": {"method": "r²SCAN", "program": "our DFT code", "energy_above_hull_meV_per_atom": 75, "magnetic_order": "none"}, "run_times": {"this_property": ["Our DFT code, r²SCAN single point with Bader charges (12 atoms, 480 k-points): 19 s on 16 vCPUs (AMD EPYC)."]}}